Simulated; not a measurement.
{"title": "ClF₃ breaking its Cl–F bond, on a free sheet of graphene", "sort": "an etchant's dissociation", "process": "chemical etching, by neutral molecules or atoms in a vacuum, with no ions, light or solvent", "equation": "the surface + ClF₃(g) → ClF₂ (near the surface, with no covalent bond to it) + F (on 1 C), where the ClF₂ is held as an anion, with a Bader charge of -0.7", "notation": "A star marks an atom that is bound to the rest of the solid, a dot a dangling bond, and (g) one molecule or atom in the gas.", "surface": "a free sheet of graphene.", "molecules": ["ClF₃, chlorine trifluoride"], "series": [{"series": "A molecule breaks one of its bonds on a bare surface (the surface: a free sheet of graphene)", "what_changes": "the etchant", "here": "ClF₃"}, {"series": "A molecule breaks one of its bonds on a bare surface (the etchant: ClF₃)", "what_changes": "the surface and its site", "here": "a free sheet of graphene"}], "method": {"slab": "The sheet has the bulk crystal's lattice, and one atom is held so that it can't drift. For this record DFT relaxed all but the 1 held atoms of the slab's 50 (C₅₀), in a periodic cell of 12.27 by 12.27 Å at 120° (1.30 nm²) that is 17.5 Å high.", "dft": "Plane-wave PAW DFT, with a cutoff of 570 eV (around which the plane waves fade out), a 3×3 mesh of k-points shifted from Γ by 0.5 and 0.5 of a step, Gaussian smearing of 0.2 eV and a dipole correction. Each gas is one molecule in a box, at the same cutoff. Structures were converged on r²SCAN+rVV10's own forces, to 0.03 eV/Å unless a doubt says otherwise, by our optimiser, in which a learned potential only chooses the next point. Each energy is then a single point with a search for lower electronic states, magnetic ones included. The values in rev-vdW-DF2 and RPBE are such single points on r²SCAN+rVV10's structures, and not those methods' own minima or saddles. RPBE has no dispersion term, so can put a state that dispersion binds, as it does a large adsorbed molecule, far too high.", "search": "Paths were searched with the potential PET-MAD (PET-MAD-S 1.6, learned from r²SCAN without spin), with D3(BJ) added. From 10 choices of reacting atoms it relaxed 110 poses with the bonds half made, tried to climb from 16 of them to saddles, and drove the bonds from 10 other starts, and found 21 paths, repeats included. The choices were of these sorts: with only F drawn to C; with F drawn to C and Cl to C. 7 of the lowest paths were then tried in DFT. The record gives one that runs downhill from the gas if there is one, and otherwise the lowest, preferring those without side reactions. Each saddle has a negative curvature in DFT, and was followed down on both sides. A lower path, or another reaction altogether, may exist. Any barrier between the gas and the path's start wasn't searched for in DFT. Beside those counts, a second search from 38 new starts, with another learned potential, offered DFT two further paths. The path that is given came from it. The lowest product was sought from poses of the whole gas, and then by 516 relaxations in another learned potential, with the fragments set down at random sites or as in like cases' products. DFT relaxed 4 of the forms that those searches gave. The times that are listed leave out those searches' runs on the potentials.", "zero_point_terms": "They are harmonic, from the vibrations of 9 atoms at and around the reacting bonds, with all the others held.", "warnings": "The optimiser's points go through the program's interface for dynamics, which can warn of a trajectory's energy whenever the search jumps to an unrelated structure. A real change of electronic state at a given structure shows against its single point, and is then listed as a doubt."}, "known_errors": ["This sort of step hasn't been checked against measurements. Where 17 saddles from the same search were set against experiments, mostly for small molecules on silicon and metals, r²SCAN+rVV10's energy from the gas was off by 0.38 eV on average (70% of their mean size), and too low in 16. In a related check of 14 measured bonds of H, O, Cl and I atoms to metals, r²SCAN+rVV10 overbound by a mean 12% (28% in the four with a halogen), where RPBE erred by 5%.", "In a random 44 steps with a whole barrier, a harder search from another seed moved that by a mean 0.04 eV (3%), and lowered no highest saddle by over 0.05 eV, but in two it found only a barrier 0.3 or 0.5 eV (5 or 48%) higher. Of eight with a partial or stray path, it lowered one by 1.05 eV (75% of those barriers' mean). Of 11 with no barrier, it gave a saddle in one. ", "Energies are electronic ones, extrapolated to no smearing, with no zero-point, thermal or entropy terms and no spin–orbit coupling. They hold for this slab and coverage, and the slab's size wasn't varied for this case."], "reacting_bonds": {"mechanism_searched": "One Cl–F bond parts. The halves were drawn towards open atoms of the surface, but are free to end anywhere, or to part further.", "site_and_mechanism": "with F drawn to C and Cl to C", "bonds_to_break": ["F53–Cl51"], "pairs_that_the_search_drew_together": ["C2–F53", "C26–Cl51"]}, "outcome": "One saddle was found on the path. The lowest product found with no other bond of the gas parted is another form of ClF₂ (near the surface, with no covalent bond to it) + F (on 1 C), where the ClF₂ is held as an anion, with a Bader charge of -0.7.", "values": [{"quantity": "barrier", "definition": "The energy of the saddle less that of the path's start.", "eV": {"r²SCAN+rVV10": 0.31, "rev-vdW-DF2": 0.24, "RPBE": 0.35}, "agreement": "The slab's 2 methods with dispersion span 0.07 eV, or 23% of r²SCAN+rVV10's value.", "zero_point_term_to_add_eV": {"r²SCAN+rVV10": -0.03}}, {"quantity": "saddle's energy from the gas", "definition": "The energy of the saddle less that of the reactants apart. It's negative where the saddle lies below the gas's level.", "eV": {"r²SCAN+rVV10": -0.11, "rev-vdW-DF2": -0.29, "RPBE": 0.3}, "agreement": "The slab's 2 methods with dispersion agree on the sign, and span 0.18 eV, or 164% of r²SCAN+rVV10's value. RPBE, without dispersion, has the opposite sign to r²SCAN+rVV10.", "zero_point_term_to_add_eV": {"r²SCAN+rVV10": -0.07}}, {"quantity": "reverse barrier", "definition": "The energy of the saddle less that of the path's end.", "eV": {"r²SCAN+rVV10": 0.5, "rev-vdW-DF2": 0.42, "RPBE": 0.4}, "agreement": "The slab's 2 methods with dispersion span 0.08 eV, or 16% of r²SCAN+rVV10's value.", "zero_point_term_to_add_eV": {"r²SCAN+rVV10": -0.04}}, {"quantity": "reaction energy", "definition": "The energy of the path's end less that of the reactants apart. It's negative where the step releases energy. The product is the minimum in which this path ends, and may not be the lowest.", "eV": {"r²SCAN+rVV10": -0.61, "rev-vdW-DF2": -0.72, "RPBE": -0.09}, "agreement": "The slab's 2 methods with dispersion agree on the sign, and span 0.11 eV, or 18% of r²SCAN+rVV10's value. RPBE, without dispersion, has the same sign as r²SCAN+rVV10.", "zero_point_term_to_add_eV": {"r²SCAN+rVV10": -0.02}}, {"quantity": "reaction energy to the lowest product found", "definition": "The energy of the same bond's splitting, to the lowest product of a separate search over sites and conformers, which a learned potential proposed and DFT relaxed. No path to that product was calculated. This case's series take this value. In it Cl51 is bonded to F52 and F54; F53 is bonded to C2.", "eV": {"r²SCAN+rVV10": -0.76, "rev-vdW-DF2": -0.86, "RPBE": -0.22}, "agreement": "The slab's 2 methods with dispersion agree on the sign, and span 0.10 eV, or 13% of r²SCAN+rVV10's value. RPBE, without dispersion, has the same sign as r²SCAN+rVV10."}], "rate_constants": {"about": "log₁₀ of rates in s⁻¹ over one saddle at one site, by harmonic transition-state theory. Each takes its method's energies, and r²SCAN+rVV10's quantum vibrations of the atoms that the zero-point terms cover, with those under 50 cm⁻¹ raised to that. The spread is that of the methods with dispersion. It isn't the whole error, since tunnelling, other paths, anharmonic motion and the other atoms' entropy are left out. None is given where a barrier is too low for the theory, or from a molecule that the method binds by under 3kT. They haven't been checked against measurements, and aren't rates of growth or etching.", "tables": [{"of": "From the gas over the saddle. It's for a free site and an ideal gas at 1 Torr, and holds while adsorbed molecules mostly desorb again. None is given where they would mostly fill the site.", "rates": [{"celsius": 25, "log10_per_second": {"r²SCAN+rVV10": 4.5, "rev-vdW-DF2": null, "RPBE": -2.5}}, {"celsius": 250, "log10_per_second": {"r²SCAN+rVV10": 3.9, "rev-vdW-DF2": null, "RPBE": -0.1}}, {"celsius": 600, "log10_per_second": {"r²SCAN+rVV10": 3.8, "rev-vdW-DF2": null, "RPBE": 1.4}}]}, {"of": "From the path's start over the saddle. The molecule can desorb instead, so this doesn't rank gases by how readily they react.", "rates": [{"celsius": 25, "log10_per_second": {"r²SCAN+rVV10": 7.9, "rev-vdW-DF2": 9.0, "RPBE": 7.1}, "spread_in_decades": 1.1}, {"celsius": 250, "log10_per_second": {"r²SCAN+rVV10": 10.0, "rev-vdW-DF2": 10.7, "RPBE": null}, "spread_in_decades": 0.7}, {"celsius": 600, "log10_per_second": {"r²SCAN+rVV10": 11.1, "rev-vdW-DF2": 11.5, "RPBE": null}, "spread_in_decades": 0.4}]}, {"of": "Backwards from the path's end over the saddle.", "rates": [{"celsius": 25, "log10_per_second": {"r²SCAN+rVV10": 5.5, "rev-vdW-DF2": 6.7, "RPBE": 7.2}, "spread_in_decades": 1.2}, {"celsius": 250, "log10_per_second": {"r²SCAN+rVV10": 9.0, "rev-vdW-DF2": 9.7, "RPBE": 9.9}, "spread_in_decades": 0.7}, {"celsius": 600, "log10_per_second": {"r²SCAN+rVV10": 10.9, "rev-vdW-DF2": 11.3, "RPBE": 11.5}, "spread_in_decades": 0.4}]}]}, "states": {"about": "All of these are r²SCAN+rVV10's, unless a key names another method. An atom's number is its place in the cell, and a bonded neighbour is any atom within about 1.3 times the sum of the covalent radii, which at a saddle can be a mere contact. Energies count from the surface before the step, with any arriving gas far away. An imaginary wavenumber is from DFT's curvature along a direction that the optimiser's model gave, so its size is a lower limit. Stiff vibrations are the harmonic ones above 1300 cm⁻¹, of the atoms around the reacting bonds alone. Atoms' moments are Hirshfeld's. Where a molecule has no bound empty level, its LUMO is a state of its box. The dipole is the whole cell's, and is positive where its positive end is on top.", "in_order": [{"state": "the surface before the step", "is": "a minimum", "stiff_vibrations_per_cm": [1320, 1419, 1497, 1510], "bonded_neighbours_Å": {"C2": "C46 1.42, C27 1.42, C26 1.42", "C26": "C7 1.42, C1 1.42, C2 1.42"}, "bader_charges_e": {"C2": 0.0, "C26": 0.0}, "work_function_eV": 4.27, "dipole_e_Å": 0.0}, {"state": "the arriving gas", "is": "a molecule of ClF₃", "lengths_Å": {"F53–Cl51": 1.61}, "bonded_neighbours_Å": {"Cl51": "F53 1.61, F52 1.71, F54 1.71", "F53": "Cl51 1.61"}, "bader_charges_e": {"Cl51": 1.31, "F53": -0.37}, "homo_lumo_gap_eV": {"r²SCAN+rVV10": 3.45}}, {"state": "the path's start", "is": "a minimum", "energy_eV": -0.42, "lengths_Å": {"F53–Cl51": 1.97, "C2–F53": 2.98, "C26–Cl51": 3.26}, "stiff_vibrations_per_cm": [1320, 1418, 1500, 1508], "bonded_neighbours_Å": {"C2": "C27 1.42, C26 1.42, C46 1.42", "C26": "C2 1.42, C7 1.42, C1 1.42", "Cl51": "F52 1.77, F54 1.78, F53 1.97", "F53": "Cl51 1.97"}, "bader_charges_e": {"C2": 0.03, "C26": 0.03, "Cl51": 0.83, "F53": -0.44, "sum over the atoms from the gas": -0.64}, "moments_muB": {"cell": 0.66, "C2": 0.0, "C26": 0.0, "Cl51": 0.31, "F53": 0.32}, "work_function_eV": 6.33, "dipole_e_Å": -1.05}, {"state": "the saddle", "is": "a saddle", "energy_eV": -0.11, "lengths_Å": {"F53–Cl51": 2.53, "C2–F53": 1.94, "C26–Cl51": 3.19}, "imaginary_wavenumber_per_cm": 383, "stiff_vibrations_per_cm": [1408, 1477, 1501], "bonded_neighbours_Å": {"C2": "C46 1.43, C27 1.43, C26 1.44", "C26": "C7 1.41, C1 1.41, C2 1.44", "Cl51": "F54 1.79, F52 1.79", "F53": "none"}, "bader_charges_e": {"C2": 0.14, "C26": 0.05, "Cl51": 0.62, "F53": -0.51, "sum over the atoms from the gas": -0.93}, "moments_muB": {"cell": 0.95, "C2": 0.01, "C26": 0.03, "Cl51": 0.38, "F53": 0.28}, "work_function_eV": 6.59, "dipole_e_Å": -1.21}, {"state": "the path's end", "is": "a minimum", "energy_eV": -0.61, "lengths_Å": {"F53–Cl51": 3.35, "C2–F53": 1.46, "C26–Cl51": 3.28}, "stiff_vibrations_per_cm": [1348, 1397, 1478], "bonded_neighbours_Å": {"C2": "F53 1.46, C46 1.49, C27 1.49, C26 1.49", "C26": "C1 1.40, C7 1.40, C2 1.49", "Cl51": "F52 1.83, F54 1.83", "F53": "C2 1.46"}, "bader_charges_e": {"C2": 0.5, "C26": 0.01, "Cl51": 0.41, "F53": -0.58, "sum over the atoms from the gas": -1.26}, "work_function_eV": 6.58, "dipole_e_Å": -1.3}]}, "structures": {"about": "Positions in Å of the reacting groups and the atoms that hold them, with the vacuum along +z. The minima and saddles are r²SCAN+rVV10's. The slab is periodic in its plane, so two bonded atoms may be printed a cell apart.", "the path's start": "C1 0.00 0.00 6.00; C2 -1.23 2.13 6.03; C7 1.23 2.13 6.03; C26 0.00 1.42 6.01; C27 -1.23 3.54 6.06; C46 -2.45 1.42 6.03; Cl51 0.54 0.55 9.11; F52 0.64 2.32 9.17; F53 -1.37 0.71 8.65; F54 0.40 -1.21 8.94", "the saddle": "C1 0.00 0.00 6.00; C2 -1.23 2.12 6.18; C7 1.22 2.12 6.00; C26 0.01 1.41 6.01; C27 -1.23 3.55 6.09; C46 -2.47 1.41 6.09; Cl51 0.93 0.88 9.02; F52 1.83 2.43 8.95; F53 -1.11 2.06 8.11; F54 0.05 -0.68 8.97", "the path's end": "C1 0.00 0.00 6.00; C2 -1.23 2.12 6.46; C7 1.22 2.11 6.00; C26 0.02 1.40 6.09; C27 -1.24 3.57 6.12; C46 -2.49 1.40 6.12; Cl51 1.56 0.51 8.85; F52 2.47 2.09 8.77; F53 -1.23 2.12 7.92; F54 0.65 -1.07 8.77"}, "run_times": ["search for the step's paths with the learned potential PET-MAD and D3(BJ) (54 atoms): 548 s on 16 vCPUs (Intel Xeon).", "starts for a second search with the learned potential PET-MAD and D3(BJ) (54 atoms): 93 s on 8 vCPUs (Intel Xeon).", "searches for saddles and their ends with a learned potential, and not DFT (54 atoms): 111 s on one shared H100.", "single points on a second search's paths with the learned potential PET-MAD and D3(BJ) (54 atoms): 42 s on 4 vCPUs (AMD EPYC).", "r²SCAN+rVV10 relaxation, with the learned potential PET-MAD choosing the steps, 9 runs (50 to 54 atoms): 60 to 296 s each on 16 vCPUs (AMD EPYC, AMD EPYC 9755, Intel Xeon, Intel Xeon 6975P-C).", "r²SCAN+rVV10 single point, with a search for lower electronic states, 16 runs (50 to 54 atoms): 100 to 906 s each on 16 vCPUs (AMD EPYC, AMD EPYC 9755, Intel Xeon).", "r²SCAN+rVV10 relaxation of a molecule in the DFT code, with the learned potential PET-MAD choosing the steps (4 atoms): 16 s on 8 vCPUs (AMD EPYC).", "r²SCAN+rVV10 single point of a molecule in the DFT code, with a search for lower electronic states (4 atoms): 16 s on 8 vCPUs (AMD EPYC).", "r²SCAN+rVV10 search for saddles and their ends in the DFT code, with the learned potential PET-MAD choosing the steps, 2 runs (54 atoms): 3,532 to 5,052 s each on 16 vCPUs (AMD EPYC, Intel Xeon).", "rev-vdW-DF2 single point, with a search for lower electronic states, 2 runs (50 to 54 atoms): 114 to 121 s each on 16 vCPUs (AMD EPYC 9755, Intel Xeon).", "RPBE single point, with a search for lower electronic states, 2 runs (50 to 54 atoms): 32 to 105 s each on 16 vCPUs (AMD EPYC, AMD EPYC 9755).", "rev-vdW-DF2 single point of a molecule in the DFT code, with a search for lower electronic states (4 atoms): 15 s on 8 vCPUs (AMD EPYC).", "RPBE single point of a molecule in the DFT code, with a search for lower electronic states (4 atoms): 6 s on 8 vCPUs (AMD EPYC).", "rev-vdW-DF2 single points on 3 structures in the DFT code, with a search for lower electronic states (54 atoms): 462 s on 16 vCPUs (Intel Xeon).", "RPBE single points on 3 structures in the DFT code, with a search for lower electronic states (54 atoms): 228 s on 16 vCPUs (AMD EPYC).", "r²SCAN+rVV10 force constants by finite differences in the DFT code, 4 runs (50 to 54 atoms): 357 to 1,684 s each on 16 vCPUs (Intel Xeon).", "r²SCAN+rVV10 force constants by finite differences in the DFT code (4 atoms): 137 s on 8 vCPUs (Intel Xeon)."]}